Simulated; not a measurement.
{"formula": "Bi2OSe2", "space_group": "Cmc2_1", "property": "large polarons", "method": {"name": "r²SCAN+rVV10, by Fröhlich's model and Feynman's solution of it, from the band masses, the Born charges and the vibrations at Γ, with the response to a field in r²SCAN", "program": "dft", "known_error": "In our tests on six simple semiconductors and halides, the electrons' coupling lay within 20% of the value that follows from measurements in five (listed by Devreese, arXiv:cond-mat/0004497) and was half of it in CuCl (whose measured phonon we took from memory), and holes, edges of d or f bands and compounds of Pb, Bi or Po weren't tested."}, "notes": ["Spin–orbit coupling is left out. Where an edge is made of the levels of Bi or Se, other than s levels, it can change that carrier's mass severalfold, and the other values change with the mass.", "Masses are in electron masses, at the polar phonons' energy from each band edge, and α is the Fröhlich coupling. The model leaves out short-range forces, which can trap a carrier whatever its α.", "Here k is in the reciprocal vectors of the cell that is given.", "The remaining notes are on the crystal's structure and ground state.", "Without spin–orbit coupling, the gap in r²SCAN+rVV10 of a compound of Pb, Bi or Po can be far wider than the real one, as it is in PbTe and Bi₂Te₃.", "With spin–orbit coupling a gap in r²SCAN+rVV10 is usually too narrow, so it needn't be nearer the real one than the gap without."], "caution": "Some of these results are doubtful; see the notes after them.", "structure": {"cell": {"a": 3.993, "b": 15.716, "c": 7.801}, "sites": [["Bi", "4a", 0, 0.0568, 0], ["Bi", "4a", 0, 0.3316, 0.1551], ["O", "4a", 0, 0.1012, 0.7345], ["Se", "4a", 0, 0.2946, 0.5158], ["Se", "4a", 0, 0.4493, 0.8673]], "relaxed_in": "r²SCAN+rVV10", "starting_structure": "a calculated one from the Alexandria database"}, "values": {"electron_frohlich_coupling": 0.894, "electron_polaron_binding_meV": 24, "electron_polaron_mass_m_e": 0.38, "hole_frohlich_coupling": 1.22, "hole_polaron_binding_meV": 32, "hole_polaron_mass_m_e": 0.79, "mean_longitudinal_polar_phonon_meV": 26}, "ground_state": {"method": "r²SCAN+rVV10", "program": "dft", "energy_above_hull_meV_per_atom": 70, "magnetic_order": "none"}, "notes_on_the_results": {"notes": ["ε∞ is 12.23 and ε₀ is 65.0, and 1/ε∞ − 1/ε₀, as a mean over directions, is 0.0649. The longitudinal polar modes that screen most lie between 16 and 57 meV. One mean stands for them only roughly.", "Electrons, at a point near k = (0, 0.63, 0): the conductivity mass is 0.33, and α uses ⟨√m⟩² = 0.34. Summed over the polar modes, α is 0.89, and with a mean phonon of 26 meV the length √(ħ/2mω) is 20.7 Å. The polaron is bound by 23.6 meV, and its mass is 0.38. Another valley at a point near k = (0.37, 1, 0), 0.09 eV further from the gap, is left out.", "Holes, at a point near k = (0.35, 1, 0): the conductivity mass is 0.64, and α uses ⟨√m⟩² = 0.64. Summed over the polar modes, α is 1.22, and with a mean phonon of 26 meV the length √(ħ/2mω) is 15.1 Å. The polaron is bound by 32.5 meV, and its mass is 0.79.", "With so narrow a calculated gap, ε∞ and a light band's mass can be far off, and the polarons' values with them.", "Spin–orbit coupling more than halves the gap in r²SCAN+rVV10, so these values, which leave it out, may be far off.", "The remaining notes are on the crystal's structure and ground state.", "Another structure of this formula, one from the Materials Project in space group P4/nmm, lies 37 meV per atom below the crystal."]}, "run_times": {"this_property": ["r²SCAN+rVV10 finite-difference Γ-point phonons with their ground state (10 atoms, 120 k-points): 2.1 min on 16 vCPUs (AMD EPYC).", "r²SCAN DFPT permittivity and Born charges with their ground state (10 atoms, 120 k-points, 300-point k-mesh for the density and further k-points of its own for the field's response): 99 s on 16 vCPUs (AMD EPYC).", "r²SCAN+rVV10 single point with band energies, 2 runs (10 atoms, 40 k-points, bands at 99 k-points): 15 to 17 s each on 16 vCPUs (AMD EPYC).", "r²SCAN+rVV10 single point with band energies, 5 runs (10 atoms, 40 k-points): from 10 s to 15 s (both of those: bands at 1 k-point) on 4 vCPUs (AMD EPYC), summing to 60 s.", "Together these used 73 vCPU-minutes."]}}